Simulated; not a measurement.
{"formula": "SrCuCmS3", "space_group": "Cmcm", "property": "band gap", "method": {"name": "HSE06, without phonons or spin–orbit coupling, but for the values that name the coupling", "program": "dft", "known_error": "We have no test on such magnets, and in our tests on four magnetic dioxides of actinides HSE06 missed the measured gap by 0.3 eV on average."}, "notes": ["Whether the gap is direct is judged in the zone of the magnetic cell, which is twice as large as the crystal's primitive cell and folds its bands.", "That is with the moments along c, and is only an estimate, since a magnet's band edges may be other states in the two methods.", "The remaining notes are on the crystal's structure and ground state.", "Nearly all the compounds of Cm from which the hull is built are copies of like elements' compounds, so a missing competing phase is likelier than usual.", "r²SCAN can choose the wrong magnetic order, or give one to a crystal that really has none."], "structure": {"cell": {"a": 3.978, "b": 13.018, "c": 10.439}, "sites": [["Sr", "4c", 0, 0.2512, 0.25], ["Cu", "4c", 0, 0.5273, 0.25], ["Cm", "4a", 0, 0, 0], ["S", "4c", 0, 0.924, 0.25], ["S", "8f", 0, 0.3623, 0.575]], "relaxed_in": "r²SCAN", "starting_structure": "a guess, made by putting other elements into another crystal's structure, with its cell estimated from like compounds, by learned potentials and a fit to DFT's volumes"}, "values": {"band_gap_eV": 2.27, "gap_type": "indirect", "least_direct_gap_eV": 2.48, "band_gap_with_spin_orbit_eV": 2.21}, "ground_state": {"method": "r²SCAN", "program": "dft", "energy_above_hull_meV_per_atom": 0, "band_gap_eV": 1.66, "band_gap_with_spin_orbit_eV": 1.59, "magnetic_order": "antiferromagnetic"}, "notes_on_the_results": {"notes": ["The gap with spin–orbit coupling is HSE06's, less the 0.06 eV that the coupling takes from the gap in r²SCAN on this structure."]}, "run_times": {"this_property": ["HSE06 single point with band energies (24 atoms, 12 k-points, bands at 6 k-points, spin-polarised): 14 min on 16 vCPUs (Intel Xeon)."]}}